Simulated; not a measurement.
{"property": "adsorption energy", "adsorbate": "H2", "adsorbate_name": "hydrogen", "adsorbate_formula": "H2", "surface": "TiN(111), with a full layer of O in the places of the next N, and H on one O in three", "series": ["Adsorption of light diatomic gases on TiN(111), with a full layer of O in the places of the next N, and H on one O in three, changing the molecule", "Adsorption of H2 on the metals, nitrides and oxides that meet in selective deposition, changing the surface", "Adsorption of H2 on TiN(111), changing how the surface is ended"], "definition": "The energy of the slab with one adsorbate, less those of the relaxed clean slab and the free adsorbate, so that a negative one means binding. It has no zero-point, thermal or spin–orbit term.", "method": "Plane-wave PAW DFT, with a dipole correction and Gaussian smearing of 0.2 eV, extrapolated to none. r²SCAN+rVV10 relaxed the slabs at a cutoff of 570 eV with a shifted 2×2 mesh, and their energies are single points with a shifted 3×3 mesh. rev-vdW-DF2 and vdW-DF2 each relaxed the lowest structure and its references again, with no search of its own (so a looser form may be lower in it) and with the slab scaled to its own lattice, at 510 eV (570 for vdW-DF2). The free adsorbate is in a box, at Γ with 0.01 eV of smearing. The DFT code's cutoffs are the middle of a smooth edge, and its single points have its search for lower electronic states. The slab's runs have no spin.", "slab": "The slab was cut from the bulk crystal, with 7 atomic layers, of which 4 are Ti. The lowest 3 are held at the bulk's places. A held layer of O covers its back. Its cell has 48 Ti, 36 N, 24 O and 4 H, and one adsorbate on one side, which is 1.08 per nm².", "search": "The learned potential PET-MAD with D3 and another learned potential proposed poses from 208 starts and 24 further moves. DFT took a few steps in 10 trials, and went on to relax 4. The search was for the whole molecule, and didn't look for its reactions, whose products may lie much lower. Starts were put in contact, so a barrier may lie between the gas and a structure here.", "known_errors": "This sort of face wasn't checked against measurements. On others r²SCAN+rVV10 mostly bound small adsorbates too strongly, with mean errors of 23% for atoms, radicals and CO on bare metals, 31% for other molecules there and 41% on bare conducting compounds. Against the RPA on its own structures, on Cu, Ru, Mo and TiN, r²SCAN+rVV10 bound molecules more strongly by 0.42 eV on average (44%, in 38 cases), and atoms and radicals by 0.45 eV (12%, in 17). rev-vdW-DF2 did so by 21% and 13%. In 70 random cases, two searches that were at least as thorough as this one differed by over 0.05 eV in five (by up to 1.2 eV, or about 50%), and in a sixth only one of them found a minimum with the molecule whole. So a lower structure is missed in a few per cent or more. In 25 cases, 1.3 to 2 times the area moved the energy by 0.02 eV on average (1%), and 0.19 at most. On ten metallic faces two more held layers moved CO's and O's energies by 0.06 eV on average (2%), and by 0.13 at most.", "notes": ["The full, ordered layer is an idealised ending."], "adsorption_energy_eV": {"r²SCAN+rVV10": -0.08, "rev-vdW-DF2": -0.08, "vdW-DF2": -0.09}, "agreement": "The 3 functionals agree on the sign. They span 0.01 eV, or 12% of r²SCAN+rVV10's value.", "in_r²SCAN+rVV10": {"geometry": {"about": "A bond here is a distance within 0.4 Å of the sum of two covalent radii, or 0.3 Å with H.", "binding": "No atom of it is within bonding distance of the surface, and it has no ordinary hydrogen bond.", "pair_that_comes_nearest_to_a_bond_ang": {"adsorbate H to surface Ti": 3.47}, "height_of_its_lowest_H_over_the_outermost_O_ang": 2.24, "its_most_changed_bonds_free_and_adsorbed_ang": {"H–H": [[0.741, 0.746]]}, "largest_move_in_the_slab_but_for_H_ang": {"Ti": 0.0}, "shortest_distance_to_its_periodic_images_ang": 10.0}, "parts_of_the_energy_eV": {"straining_the_slab": 0.0, "straining_the_adsorbate": 0.0, "joining_the_two_in_those_shapes": -0.08}, "rVV10's_term_within_the_whole_eV": -0.04, "bader_charges_e": {"net_on_the_adsorbate's_atoms": 0.0}, "dipole_of_the_free_adsorbate_debye": 0.0, "work_function_clean_and_covered_eV": [3.53, 3.55], "d_band_centre_of_the_clean_site_from_the_fermi_level_eV": {"Ti": 0.76}, "vibrations": {"about": "Harmonic and unscaled. The slab is fixed. Modes against the surface are rough, and those under 100 cm⁻¹ aren't listed.", "free_per_cm": [4434], "adsorbed_per_cm": [4347, 450, 261, 206, 114], "change_of_zero_point_energy_on_adsorption_eV": 0.06}, "structure": {"about": "In Å, from the slab's nearest atom, with z along the outward normal.", "cell_ang": [[10.347, 0.0, 0.0], [-5.174, 8.961, 0.0], [0.0, 0.0, 27.0]], "adsorbate": ["H -1.18 0.83 1.82", "H -1.55 1.04 1.20"], "nearest_atoms_of_the_slab": ["H 0.00 0.00 0.00", "O -2.56 1.48 -1.07", "O 0.03 -0.01 -0.96", "O 0.03 2.98 -1.07", "Ti -1.78 -0.01 -2.10", "O -2.56 -1.50 -1.07", "H -2.56 4.47 0.00", "Ti -1.66 2.91 -2.09", "H -5.15 -0.02 0.00", "Ti 0.93 1.56 -2.09"]}}, "as_the_other_functionals_relaxed_it": {"rev-vdW-DF2": {"lattice_longer_by_percent": 0.1, "distance_from_its_H_to_Ti_ang": 3.54}, "vdW-DF2": {"lattice_longer_by_percent": 2.5, "distance_from_its_H_to_O_ang": 2.62}}, "orbital_levels_from_the_vacuum_eV": {"about": "An empty level within 1.2 eV of the vacuum is left out.", "r²SCAN+rVV10": {"free_adsorbate": {"highest_filled": -10.78}}}, "runs_below": "They are those on the slab with its adsorbate, and any that ran out of memory. The references' had like inputs, and are left out with their warnings. The first steps were stopped after six on purpose, which the DFT code can call a failure.", "run_times": ["relaxations with a learned potential, and not DFT (114 atoms): 22 s on one shared H100.", "search for poses with the learned potential PET-MAD-S 1.6.0 and D3 (114 atoms): 585 s on 16 vCPUs (AMD EPYC).", "r²SCAN+rVV10 first steps from several poses in the DFT code, 3 runs (114 atoms): 581 to 896 s each on 8 vCPUs (AMD EPYC, Intel Xeon).", "r²SCAN+rVV10 relaxation, 3 runs (114 atoms): 60 to 550 s each on 8 vCPUs (AMD EPYC, Intel Xeon).", "r²SCAN+rVV10 forces at displaced structures, for vibrations, in the DFT code (114 atoms): 1,197 s on 8 vCPUs (Intel Xeon).", "r²SCAN+rVV10 single point, 2 runs (114 atoms): 452 to 466 s each on 8 vCPUs (AMD EPYC, Intel Xeon).", "rev-vdW-DF2 relaxation (114 atoms): 204 s on 8 vCPUs (AMD EPYC).", "rev-vdW-DF2 single point (114 atoms): 83 s on 8 vCPUs (AMD EPYC).", "vdW-DF2 relaxation (114 atoms): 741 s on 8 vCPUs (Intel Xeon).", "vdW-DF2 single point (114 atoms): 448 s on 8 vCPUs (Intel Xeon)."]}